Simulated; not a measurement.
{"step": "Ru(C2H5)Cl3* + H* → RuCl3* + C2H6*", "face": "Ru(0001)", "about": "Part of a network of reactions for the thermal atomic layer deposition of Ru on itself. The slab was cut from the crystal at rev-vdW-DF2's lattice (a = 2.711, c = 4.276 Å), and is 6.4 Å thick, with its lowest 50% of atoms held. In rev-vdW-DF2's tests of this slab with Cl, CO and an adatom, a finer k-mesh than the energies' moved an energy of adsorption by up to 0.01 eV (0.5%), a wider cell (where the site was the same) by 0.01 eV (0.6%), and more held layers by 0.07 eV (3.3%), where the percentages are of those energies' mean size.", "method": "Plane-wave PAW DFT in our DFT code. rev-vdW-DF2 made the structures and vibrations, from starts that learned potentials proposed, and r²SCAN+rVV10, optB88-vdW and RPBE are single points on those structures. optB88-vdW is close kin to rev-vdW-DF2, so their agreement shows little, and RPBE has no dispersion, so it binds large fragments too weakly. A star marks what is adsorbed. Each fragment is alone in its cell on a clean face, where a film that grows is crowded and rough. Energies are electronic, with no zero-point energy unless they say so. The slab is Ru64, with its lowest 32 atoms held, in a cell of 1.02 nm² by 27.5 Å, with a dipole correction. Its k-mesh is 2×2 shifted for structures and 3×3 shifted for energies, which are extrapolated from a Gaussian smearing of 0.2 eV. Each energy had a search for lower electronic states. rev-vdW-DF2's also tested for a magnet, and the other methods have spin only where it found one. Wavenumbers are with the slab held still, so by the reduced mass the stretch of a bond to one of its atoms is too low, by up to about half where that atom is much the lighter. Reactants and products are each at their lowest found, and apart, from runs that aren't among those timed here. Atoms count as bonded within 1.22 times the sum of their covalent radii plus 0.1 Å, and hollows of different stacking aren't told apart.", "search": "The learned potential PET-MAD began 18 scans and 40 guesses with the bonds half made, and refined the lowest, which it also tried at 24 other places. Another learned potential climbed from 32 copies of the lowest tops. DFT tried 3 of the lowest paths, and a lower one may exist. Moves between sites and conformers are taken to be faster than the step. One calculator jumped between all these structures, which is the likely cause of any warning on its trajectory's energy.", "known_errors": ["Against 15 barriers of small molecules on Ru, Rh, Ir and NiAl, derived from measurements (three are those of functionals that match molecular beams, one of them RPBE), the mean absolute error was 0.41 eV (46% of the mean size) in rev-vdW-DF2, 0.50 (55%) in r²SCAN+rVV10, 0.35 (39%) in optB88-vdW and 0.16 (18%) in RPBE. On average rev-vdW-DF2 put the 7 from the gas 0.56 eV (77%) too low, the 5 splittings on the surface 0.29 eV (31%) too low and the 3 recombinations 0.28 eV (22%) too high. In rev-vdW-DF2, 29 differences between them of over 0.2 eV (0.87 on average) were 58% off, and 86% had the right sign. So rev-vdW-DF2 missed our pass mark (0.2 eV and 25%, with differences under 50% off and 85% right in sign). RPBE met it. Trends between faces are barely tested. No measured case had a halogen, a precursor or a large ligand, or was on Mo or a silicide.", "In all 26 whole reactions that were checked against tabulated enthalpies (of metal halides, carbonyls and RuO₄), all four methods put the way from the gaseous precursor to the film too far uphill, by a mean 1.6 to 1.9 eV a molecule (47% to 57% of the mean size). Their spread doesn't show this error, and how it's shared among the steps is unknown.", "A random 162 steps were searched again on PET-MAD alone, about three times as hard and from another seed. In rev-vdW-DF2 its top was over 0.1 eV lower (about 14% of a typical barrier) in 24, and that much higher in 11. Only 10 of the lower ones were converged saddles that lead to the products, and those were at most 0.5 eV lower.", "As a test of the program alone, VASP made r²SCAN+rVV10 single points on the same structures for 1099 steps of smaller fragments without spin. Its barriers differed from our DFT code's by a mean 0.004 eV (0.6% of their mean size), and by at most 0.03."], "outcome": "On the lowest proposed path DFT couldn't converge this step's saddle, so the barrier is only an estimate, which may be too high or too low. The top is no stationary point: DFT relaxed it with its reacting coordinates held where PET-MAD's path was highest, and with springs on any other bond within the adsorbate that was about to part. ", "reaction_energy_eV": {"rev-vdW-DF2": 0.56, "r²SCAN+rVV10": 0.77, "optB88-vdW": 0.42, "RPBE": 0.21, "range": "0.56 eV, 114% of their mean size (0.35 eV without RPBE)", "signs": "agree"}, "in_rev-vdW-DF2": {"apart": {"Ru(C2H5)Cl3*": "Ru to 3 Ru; Cl to 2 Ru; Cl to 3 Ru; Cl to 1 Ru", "H*": "H to 3 Ru", "RuCl3*": "Ru to 3 Ru; Cl to 1 Ru (×2); Cl to 2 Ru", "C2H6*": "no bond to the slab"}, "at_the_top": {"bonds_to_the_slab_Å": {"Ru1–Ru(s)": [2.48, 3.13], "Cl9–Ru(s)": [2.55, 2.55], "Cl10–Ru(s)": [2.44], "Cl11–Ru(s)": [2.43]}, "own_bonds_Å": {"Ru1–C2": 2.22, "C2–C5": 1.52, "Ru1–Cl9": 2.48, "Ru1–Cl10": 2.4, "Ru1–Cl11": 2.4, "Ru1–H12": 1.69, "C2–H12": 1.4}, "bader_charge_e": -0.82, "bader_charges_e": {"Ru1": 0.56, "C2": -0.12, "C5": -0.01, "Cl9": -0.46, "Cl10": -0.47, "Cl11": -0.47}, "work_function_eV": {"clean": 5.3, "with_it": 4.37}, "d_band_centre_of_the_bonded_atoms_when_clean_eV": -1.46, "largest_move_of_a_slab_atom_Å": 0.1, "wavenumbers_cm-1": "536i 121i 5 33 61 93 100 124 151 153 163 188 211 214 220 240 257 265 363 612 765 949 985 1028 1201 1243 1341 1418 1427 1433 1770 2924 2944 2975 2995 3017"}}, "notes": ["Past the top further bonds part, to give RuCl2* + C2H6* + Cl*, so the path doesn't end at the equation's products, and any backward rate follows only from detailed balance."], "run_times": ["a search for a fragment's poses with the learned potential PET-MAD (75 atoms): 492 s on 16 vCPUs (Intel Xeon).", "a search for a step's saddles with the learned potential PET-MAD (76 atoms): 1,862 s on 16 vCPUs (AMD EPYC).", "rev-vdW-DF2 search for a saddle and its ends in our DFT code, with the learned potential PET-MAD choosing the steps (76 atoms): 5,054 s on 16 vCPUs (AMD EPYC).", "rev-vdW-DF2 relaxation of a slab in our DFT code (64 atoms): 29 s on 16 vCPUs (AMD EPYC).", "rev-vdW-DF2 single point on a slab in our DFT code, with a search for lower electronic states, 3 runs (64 to 76 atoms): 17 to 648 s each on 16 vCPUs (AMD EPYC, Intel Xeon).", "r²SCAN+rVV10 single point on a slab in our DFT code, with a search for lower electronic states, 2 runs (64 to 76 atoms): 190 to 195 s each on 16 vCPUs (AMD EPYC).", "optB88-vdW single point on a slab in our DFT code, with a search for lower electronic states, 2 runs (64 to 76 atoms): 38 to 85 s each on 16 vCPUs (AMD EPYC).", "RPBE single point on a slab in our DFT code, with a search for lower electronic states, 2 runs (64 to 76 atoms): 31 to 76 s each on 16 vCPUs (AMD EPYC).", "searches for saddles and their ends with a learned potential, and not DFT (76 atoms): 9 s on one shared H100.", "rev-vdW-DF2 force constants of an adsorbate by finite differences in our DFT code, 2 runs (76 atoms): 664 to 1,446 s each on 16 vCPUs (AMD EPYC, Intel Xeon)."]}